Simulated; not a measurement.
{"formula": "PdPtAl2", "space_group": "Fm-3m", "property": "plasma frequency and Fermi velocity", "method": {"name": "r²SCAN", "program": "The DFT code and BoltzTraP2 26.3.1", "known_error": "In our tests on 28 metals, its plasma frequencies missed the measured ones by 13% in the median and were mostly too high, most of all in the magnets Fe and FeSn, at 1.7 and 2.6 times the measured."}, "notes": ["BoltzTraP2 interpolated the bands from 120 irreducible k-points. The sums over the Fermi surface are at 300 K, without spin–orbit coupling. The plasma frequency is Drude's, unscreened. All electrons are taken to have one mean free path λ, which isn't calculated. Correlations that make electrons heavier are left out."], "caution": "The crystal's structure or ground state is in some doubt; see the notes after the results.", "structure": {"cell": {"a": 6.115}, "sites": [["Pd", "4a", 0, 0, 0], ["Pt", "4b", 0.5, 0.5, 0.5], ["Al", "8c", 0.25, 0.25, 0.25]], "relaxed_in": "r²SCAN", "starting_structure": "a calculated one from the Alexandria database"}, "values": {"plasma_frequency_eV": 8.14, "rms_fermi_velocity_1e5_m_per_s": 11.0, "resistivity_times_mean_free_path_1e-16_ohm_m2": 8.34}, "ground_state": {"method": "r²SCAN", "program": "dft", "energy_above_hull_meV_per_atom": 59, "magnetic_order": "none"}, "notes_on_the_results": {"notes": ["On their own k-mesh, these sums have 0.30 states per eV and atom at the Fermi level.", "The remaining notes are on the crystal's structure and ground state.", "The crystal lies 59 meV per atom above another structure of this formula, one from OQMD in space group P2_1."]}, "run_times": {"this_property": ["r²SCAN single point with band energies, 3 runs (4 atoms, 9×9×9 k-mesh): from 3 s (bands at 56 k-points) to 6 s (bands at 120 k-points) on 4 vCPUs, summing to 13 s.", "BoltzTraP2, band interpolation and Boltzmann transport, 2 runs (4 atoms, 3 bands): 7 s (120 irreducible k-points) and 9 s (56 irreducible k-points) on 4 vCPUs (AMD EPYC).", "Together these used 1.9 vCPU-minutes."]}}